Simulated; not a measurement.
{"formula": "BaY2O4", "space_group": "Pnma", "property": "orbital make-up of the electronic states", "method": {"name": "r²SCAN, with Löwdin's projections of the states", "program": "our DFT code", "known_error": "In our tests on 61 crystals, our DFT code and VASP agreed within 0.05 eV on a centre and 1 point on a share nine times in ten, but another choice of orbitals often changes a share by 10 to 60% of itself, and typically moves a centre by 0.1 eV, or by 0.3 for an early metal's d and 0.7 for a metal's p."}, "notes": ["Our DFT code projects the states on free atoms' orbitals, made orthogonal by Löwdin's method, and our own script averages over energy, so counts and shares are approximate.", "A shell's centre is the mean energy of the middle 80% of its filled states, over all its element's atoms, and its marks are the means around their 10% and 90% points. Its count includes its share of the bonds, so a formally empty shell has one too.", "What a shell has below the lowest energy that is counted, as in the 2s bands of N, O and F, is left out, so its count can be short.", "Energies are from the valence-band top, and states are counted down to −12 eV, or −17 for Ba 5p. A shell may have gaps between its marks, so its centre is a mean and needn't be a level. Weight in a distant band can pull a mark far out, and the centre too.", "The shares of the highest filled and the lowest empty state are means over any states that are degenerate with them. Those within 0.3 eV can differ, since a flatter band nearby can outweigh that state.", "The rest of the states lies in shells that aren't named, such as most elements' outer s, or in no orbital, as between the atoms. Most metals' empty p shells aren't projected on, so their neighbours' counts and shares take in part of that weight.", "The empty d shell of Ba is projected on for the shares, and not for the counts.", "The d shells of Ba and Y are wide enough to take in part of the neighbours' states, so their weight in the filled states can be too high.", "These states are calculated without spin–orbit coupling, which would split Ba 5p.", "The remaining notes are on the crystal's structure and ground state.", "The gap in r²SCAN is typically 20 to 30% too narrow, by our tests."], "caution": "The crystal's structure or ground state is in some doubt; see the notes after the results.", "structure": {"cell": {"a": 10.412, "b": 3.455, "c": 12.126}, "sites": [["Ba", "4c", 0.2468, 0.25, 0.149], ["Y", "4c", 0.0736, 0.25, 0.3888], ["Y", "4c", 0.078, 0.25, 0.8911], ["O", "4c", 0.0709, 0.25, 0.5742], ["O", "4c", 0.2906, 0.25, 0.8406], ["O", "4c", 0.384, 0.25, 0.5183], ["O", "4c", 0.4814, 0.25, 0.283]], "relaxed_in": "r²SCAN", "starting_structure": "a calculated one from the Materials Project"}, "values": {"filled_shells": {"Ba 5p": {"electrons_per_atom": 5.9, "centre_eV": -10.61, "lower_mark_eV": -11.2, "upper_mark_eV": -9.3}, "Y 4d": {"electrons_per_atom": 1.2, "centre_eV": -1.82, "lower_mark_eV": -2.9, "upper_mark_eV": -0.8}, "O 2p": {"electrons_per_atom": 5.1, "centre_eV": -1.25, "lower_mark_eV": -2.3, "upper_mark_eV": -0.4}}, "shares_within_0.3_eV_of_the_valence_band_top_percent": {"O 2p": 93, "Y 4d": 2, "Ba 5d": 1, "the rest": 3}, "shares_within_0.3_eV_of_the_conduction_band_bottom_percent": {"Ba 5d": 56, "Y 4d": 34, "O 2p": 6, "the rest": 4}, "shares_of_the_highest_filled_state_percent": {"O 2p": 96, "Y 4d": 1, "the rest": 3}, "shares_of_the_lowest_empty_state_percent": {"Ba 5d": 56, "Y 4d": 34, "O 2p": 5, "the rest": 4}}, "ground_state": {"method": "r²SCAN", "program": "our DFT code", "energy_above_hull_meV_per_atom": 0, "magnetic_order": "none"}, "notes_on_the_results": {"notes": ["The highest energy at which Ba 5p holds most of the states is −9.85 eV, and the next band begins 7.00 eV above that.", "The remaining notes are on the crystal's structure and ground state.", "Learned potentials relaxed some other structures of this formula and put them higher, and DFT didn't calculate them, so one may still be lower."]}, "run_times": {"this_property": ["Our DFT code, r²SCAN single point with density of states, 2 runs (28 atoms, 63 k-points, 480-point k-mesh for the density of states): 50 to 51 s each on 16 vCPUs (AMD EPYC).", "Of these, the runs added for the analysis of the shells used 14 vCPU-minutes.", "Of these, the runs added for the analysis of the band edges used 13 vCPU-minutes."]}}